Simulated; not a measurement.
{"formula": "HoMo2SbO9", "space_group": "C2/c", "property": "Bader charges", "method": {"name": "r²SCAN, with Bader's analysis of the density", "program": "our DFT code", "known_error": "In our tests on ten compounds of lanthanides with 4f in the core, our DFT code's charge on the lanthanide was 0.03 to 0.08 e higher than VASP's, and no other element's differed by more."}, "notes": ["Sites are numbered by element in the order of the structure's list, and are given only where an element's atoms differ by 0.05 e or more.", "A Bader charge is not an oxidation state: in a salt it's usually smaller, and in an alloy it also counts how the atoms share the space.", "Our own script averages the atoms' charges, and gives any maximum of the density on a bond between two like atoms of a non-metal or metalloid to those atoms.", "The values leave out spin–orbit coupling.", "The remaining notes are on the crystal's structure and ground state.", "Ho is calculated as trivalent, with its 4f electrons held in the core, so their moment and levels are left out. Its PAW file is pslibrary's, regenerated with an added f projector that was set by agreement with VASP.", "The gap in r²SCAN is usually too narrow, but the 4f levels that are left out, above all Pr's and Tb's, can really lie inside a wide gap, and make the real one narrower still.", "The ground state's values with spin–orbit coupling are our DFT code's without it, plus the changes that VASP finds in r²SCAN, since our DFT code can't add it with our PAW files that hold 4f electrons in the core."], "structure": {"cell": {"a": 12.874, "b": 14.053, "c": 10.677, "beta": 123.93}, "sites": [["Ho", "4e", 0, 0.1261, 0.25], ["Ho", "4e", 0, 0.6708, 0.25], ["Mo", "8f", 0.1531, 0.1067, 0.0264], ["Mo", "8f", 0.2461, 0.1883, 0.6953], ["Sb", "8f", 0.1352, 0.4816, 0.5341], ["O", "8f", 0.0183, 0.4414, 0.6015], ["O", "8f", 0.081, 0.014, 0.8985], ["O", "8f", 0.0827, 0.2145, 0.9329], ["O", "8f", 0.1167, 0.2627, 0.2714], ["O", "8f", 0.133, 0.0883, 0.1754], ["O", "8f", 0.14, 0.1655, 0.5031], ["O", "8f", 0.1783, 0.2697, 0.7543], ["O", "8f", 0.187, 0.4085, 0.9224], ["O", "8f", 0.2144, 0.4235, 0.2021]], "relaxed_in": "r²SCAN", "starting_structure": "a calculated one from the Materials Project"}, "values": {"mean_charges_e": {"Ho": 2.34, "Mo": 2.75, "Sb": 2.02, "O": -1.1}, "charges_of_unlike_sites_e": {"O1": -1.3, "O2": -1.0, "O3": -1.07, "O4": -1.0, "O5": -1.07, "O6": -1.04, "O7": -1.06, "O8": -1.16, "O9": -1.16}, "mean_basin_volumes_Å3": {"Ho": 12.7, "Mo": 10.9, "Sb": 22.3, "O": 15.9}}, "ground_state": {"method": "r²SCAN", "program": "our DFT code", "energy_above_hull_meV_per_atom": 0, "magnetic_order_without_4f_moments": "none"}, "run_times": {"this_property": ["Our DFT code, r²SCAN single point with Bader charges (52 atoms, 60 k-points): 68 s on 16 vCPUs (AMD EPYC)."]}}